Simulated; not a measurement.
{"formula": "Ga7Sn", "space_group": "Fm-3m", "property": "Bader charges", "method": {"name": "r²SCAN, with Bader's analysis of the density", "program": "our DFT code", "known_error": "In our tests on over 100 crystals, our DFT code's and VASP's mean charges of an element differed by 0.01 e in the median, and by about 0.3 e at most, in perchlorates, where our DFT code's match a calculation with all the electrons."}, "notes": ["A Bader charge is not an oxidation state: in a salt it's usually smaller, and in an alloy it also counts how the atoms share the space.", "Our own script averages the atoms' charges, and gives any maximum of the density on a bond between two like atoms of a non-metal or metalloid to those atoms.", "Electrons between the atoms, as in an electride, count as an atom's unless the density has a maximum there.", "The values leave out spin–orbit coupling.", "The remaining notes are on the crystal's structure and ground state.", "r²SCAN puts grey tin, the reference for Sn, about 0.1 eV per atom too far below white tin, the metal (against the real difference in Mehl et al., arXiv:2010.07168). So a metal's formation energy can be about 0.1 eV too high for each Sn atom, as our fit to measured intermetallics also finds, with a wide scatter. That changes its energy above the hull only where elemental Sn is a competing phase."], "values": {"mean_charges_e": {"Ga": 0.0, "Sn": 0.03}, "mean_basin_volumes_Å3": {"Ga": 18.9, "Sn": 22.7}}, "structure": {"cell": {"a": 8.52}, "sites": [["Ga", "4a", 0, 0, 0], ["Ga", "24d", 0, 0.25, 0.25], ["Sn", "4b", 0.5, 0.5, 0.5]], "relaxed_in": "r²SCAN", "starting_structure": "a calculated one from the Alexandria database"}, "ground_state": {"method": "r²SCAN", "program": "our DFT code", "energy_above_hull_meV_per_atom": 188, "magnetic_order": "none"}, "run_times": {"this_property": ["Our DFT code, r²SCAN single point with Bader charges (8 atoms, 8×8×8 k-mesh): 12 s on 4 vCPUs (AMD EPYC)."]}}